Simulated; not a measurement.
{"formula": "SrAlPuO6", "space_group": "P-31c", "property": "refractive index and optical absorption", "method": {"name": "r²SCAN by independent particles, moved to HSE06's gap, without excitons, local fields, phonons or spin–orbit coupling", "program": "dft", "known_error": "We have no test on magnets, and in our tests on 54 other crystals with direct gaps over 1.2 eV, it missed the refractive index measured below the gap by 3% on average."}, "notes": ["In a magnet one shift for all transitions is crude, and those within an ion's own shell, which colour many such crystals, are missing. With Pu, spin–orbit coupling could lower the edge by anything from almost nothing to about 1.2 eV, and no value from this spectrum is corrected for that. If p, d or f levels of Pu form a band edge, spin–orbit coupling mixes them, which can brighten a weak or forbidden transition, though not one that parity forbids, and can shrink the spread between polarisations. r²SCAN misplaces the f levels of Pu, so the transitions from or to them are unreliable.", "Spin–orbit coupling, which is left out, splits a partly filled f shell, and may change the gap and this spectrum markedly.", "The onsets share the error of HSE06's gap. We have no test on such magnets, and in our tests on four magnetic dioxides of actinides HSE06 missed the measured gap by 0.3 eV on average.", "The remaining notes are on the crystal's structure and ground state.", "A partly filled 5f shell has several states in r²SCAN, and a calculation can end in one that is up to 0.1 eV per atom above the lowest, with another gap and another ranking of the magnetic orders.", "r²SCAN puts the filled 5f levels of plutonium too high and the empty ones too low, so the real gap may be much wider than r²SCAN's, as it was by 1.5 to 2 eV in our tests of three dioxides.", "With spin–orbit coupling a gap in r²SCAN is usually too narrow, so it needn't be nearer the real one than the gap without.", "r²SCAN can choose the wrong magnetic order, or give one to a crystal that really has none."], "caution": "The crystal's structure or ground state is in some doubt; see the notes after the results.", "structure": {"cell": {"a": 5.186, "c": 10.818}, "sites": [["Sr", "2b", 0, 0, 0], ["Al", "2c", "1/3", "2/3", 0.25], ["Pu", "2d", "2/3", "1/3", 0.25], ["O", "12i", 0.0119, 0.3764, 0.151]], "relaxed_in": "r²SCAN", "starting_structure": "a calculated one from the Alexandria database"}, "values": {"refractive_index_at_long_wavelengths": 2.11, "electronic_permittivity": 4.46, "refractive_index_at_589_nm": 2.22, "refractive_index_at_589_nm_by_polarisation": {"across c": 2.3, "along c": 2.07}, "birefringence_at_long_wavelengths": 0.189, "birefringence_at_589_nm": 0.231, "abbe_number": 11, "onset_of_direct_absorption_at_1_per_μm_eV": 3.18, "onset_above_band_gap_eV": 0.27, "onset_of_direct_absorption_at_10_per_μm_eV": 3.36, "direct_absorption_at_589_nm_per_μm": 0, "efficiency_of_an_ideal_solar_cell_0.5_μm_thick_by_direct_absorption_percent": 3.6}, "ground_state": {"method": "r²SCAN", "program": "dft", "energy_above_hull_meV_per_atom": 110, "magnetic_order": "ferromagnetic", "kind_of_order_is_decided_in_this_method": false}, "notes_on_the_results": {"notes": ["Every transition is moved up by 1.17 eV, which makes the least direct gap 2.99 eV, as in HSE06. The band gap in HSE06 is 2.91 eV, and without phonons nothing is absorbed between the two.", "The transition across r²SCAN's least direct gap, at Γ, is weak: its Kane energy 2|p|²/m is 0.07 eV, as a mean over polarisations (0.00 across c and 0.22 along c). No transition at that point up to 3.0 eV higher has a mean Kane energy of 1 eV.", "Some polarisation reaches 1 per μm at 2.99 eV, and at 3.21 eV all of them do, a spread of 0.22 eV. By axis, it is first reached at 3.21 eV across c and 2.99 eV along c.", "Up to 10 eV, the mean ε₂, smoothed by 0.1 eV, has 7 peaks, of which the lowest in energy and the most prominent are 3.4 at 3.5 eV, 4.3 at 4.3 eV, 4.9 at 6.1 eV and 5.0 at 7.3 eV.", "Sunlight (AM1.5G) offers 2.4 mA/cm² above the band gap of 2.91 eV, of which a film 500 nm thick on a mirror, with no reflection at its front, absorbs 1.5 by direct transitions. With only the radiative loss of a perfect absorber with that gap, a film's efficiency would be 3.6%.", "The remaining notes are on the crystal's structure and ground state.", "The ground state's moments on plutonium are the spins alone, without the orbital moments that spin–orbit coupling brings. The real moments on plutonium, and their order, may be quite different, or they may vanish.", "The magnetic order is undecided, since the lowest states are too close to rank with confidence.", "The gap depends on the order: in r²SCAN and on the same k-points, another state, with opposed spins and no net moment, has a gap that is 0.09 eV wider."]}, "run_times": {"this_property": ["HSE06 single point with band energies, 2 runs (18 atoms, 32 k-points, bands at 2 k-points, spin-polarised): 1.9 to 2.6 min each on 16 vCPUs (Intel Xeon).", "PBEsol+U single point, 2 runs (18 atoms, 12 k-points, spin-polarised): 12 to 18 s each on 4 vCPUs (Intel Xeon).", "PBEsol+U search for the lowest filling of the orbitals (18 atoms, 12 k-points, spin-polarised, light settings): 2.2 min on 4 vCPUs (Intel Xeon).", "r²SCAN single point with independent-particle optics, 2 runs (18 atoms, 256 k-points, spin-polarised): 37 s (1 k-point for the optics, 60 empty bands) and 3.0 min (89 empty bands, k·p interpolation between the k-points) on 16 vCPUs.", "Together these used 2.4 vCPU-hours."]}}